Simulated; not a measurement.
{"series": "Core levels of the products of the adsorption of AsH3 on the bare (100) faces of group IV", "what_changes": "the crystal", "about": "These values are gathered from the members' own records, and the series may have further members that aren't given here. A pair of members is compared in the methods that have both. The methods disagree on it if two put it in opposite orders, each by more than any stated margin, and it's otherwise too close to tell if one is within that margin. Signs are counted likewise. A percentage is null where the mean size is within the margin. Agreement between methods doesn't show that they're right.", "quantities": [{"quantity": "As 3d5/2 binding energy from the clean face's vacuum level, in eV", "methods_and_checks": ["Plane-wave PAW DFT in VASP 6.6.1, as the difference of total energies with and without a core hole, corrected on a surface for the hole's periodic images. Each functional takes the same structure, which r²SCAN+rVV10 in our DFT code relaxed, mostly from a learned potential's proposal. Each element's binding energies are tied to one measured line, so the functionals' agreement on their size shows little, and it's their changes between members that test them. The runs have a frozen core, and on our test molecules r²SCAN's 2p shifts of Al, Si, P and S were on average 6 to 7% larger than all-electron PySCF's, by up to 0.6 eV, and some metals' were off by as large a share or more. A small shift whose initial- and final-state parts nearly cancel can be off by a larger one. A member with unlike atoms of an element gives the sort that its note names. Unless the quantity names an element, that atom can be of another element from one member to the next, as the one that binds comes first. Outside metals each face has its own zero, its vacuum level, so a change of binding energy between faces includes that of their potentials, and spectra wouldn't show it as it stands. Members can differ in their site and coverage, and their own records have the known errors."], "members": [{"member": "bare Si(100), with buckled dimers (p(2×2))", "note": "3d5/2 of As in AsH2, bonded to 2 H, and to Si of the surface; its own record has a doubt; its sort is unchecked against measurements", "r²SCAN": 46.42, "HSE06": 46.42, "PBEsol": 46.38}, {"member": "bare Si₀.₅Ge₀.₅(100), with buckled dimers (p(2×2))", "note": "3d5/2 of As in AsH2, bonded to 2 H, and to Si of the surface; its own record has a doubt; its sort is unchecked against measurements", "r²SCAN": 46.26, "HSE06": 46.24, "PBEsol": 46.2}, {"member": "bare Ge(100), with buckled dimers (p(2×2))", "note": "3d5/2 of As in AsH2, bonded to 2 H, and to Ge of the surface; its own record has a doubt; its sort is unchecked against measurements", "r²SCAN": 46.08, "HSE06": 46.07, "PBEsol": 46.05}], "agreement": {"margin": 0.1, "all methods": {"on_each_member's_sign": {"agree": 3, "disagree": 0}, "on_each_pair's_order": {"agree": 3, "disagree": 0}}, "HSE06 against r²SCAN": {"on_each_member's_sign": {"agree": 3, "disagree": 0}, "on_each_pair's_order": {"agree": 3, "disagree": 0}, "mean_difference": -0.01, "mean_absolute_difference_as_percent_of_the_mean_size": 0.0, "mean_absolute_difference_in_changes_between_members_as_percent_of_their_mean_size": 5.9}, "PBEsol against r²SCAN": {"on_each_member's_sign": {"agree": 3, "disagree": 0}, "on_each_pair's_order": {"agree": 3, "disagree": 0}, "mean_difference": -0.0433, "mean_absolute_difference_as_percent_of_the_mean_size": 0.1, "mean_absolute_difference_in_changes_between_members_as_percent_of_their_mean_size": 8.8}}}, {"quantity": "shift from free AsH3's As bonded to 3 H, in eV", "methods_and_checks": ["Plane-wave PAW DFT in VASP 6.6.1, as the difference of total energies with and without a core hole, corrected on a surface for the hole's periodic images. Each functional takes the same structure, which r²SCAN+rVV10 in our DFT code relaxed, mostly from a learned potential's proposal. Each element's binding energies are tied to one measured line, so the functionals' agreement on their size shows little, and it's their changes between members that test them. The runs have a frozen core, and on our test molecules r²SCAN's 2p shifts of Al, Si, P and S were on average 6 to 7% larger than all-electron PySCF's, by up to 0.6 eV, and some metals' were off by as large a share or more. A small shift whose initial- and final-state parts nearly cancel can be off by a larger one. A member with unlike atoms of an element gives the sort that its note names. Unless the quantity names an element, that atom can be of another element from one member to the next, as the one that binds comes first. Outside metals each face has its own zero, its vacuum level, so a change of binding energy between faces includes that of their potentials, and spectra wouldn't show it as it stands. Members can differ in their site and coverage, and their own records have the known errors."], "members": [{"member": "bare Si(100), with buckled dimers (p(2×2))", "note": "3d5/2 of As in AsH2, bonded to 2 H, and to Si of the surface; counted from free AsH3's As bonded to 3 H; its own record has a doubt; its sort is unchecked against measurements", "r²SCAN": -2.53, "HSE06": -2.53, "PBEsol": -2.53}, {"member": "bare Si₀.₅Ge₀.₅(100), with buckled dimers (p(2×2))", "note": "3d5/2 of As in AsH2, bonded to 2 H, and to Si of the surface; counted from free AsH3's As bonded to 3 H; its own record has a doubt; its sort is unchecked against measurements", "r²SCAN": -2.69, "HSE06": -2.71, "PBEsol": -2.7}, {"member": "bare Ge(100), with buckled dimers (p(2×2))", "note": "3d5/2 of As in AsH2, bonded to 2 H, and to Ge of the surface; counted from free AsH3's As bonded to 3 H; its own record has a doubt; its sort is unchecked against measurements", "r²SCAN": -2.86, "HSE06": -2.88, "PBEsol": -2.86}], "agreement": {"margin": 0.1, "all methods": {"on_each_member's_sign": {"agree": 3, "disagree": 0}, "on_each_pair's_order": {"agree": 3, "disagree": 0}}, "HSE06 against r²SCAN": {"on_each_member's_sign": {"agree": 3, "disagree": 0}, "on_each_pair's_order": {"agree": 3, "disagree": 0}, "mean_difference": -0.0133, "mean_absolute_difference_as_percent_of_the_mean_size": 0.5, "mean_absolute_difference_in_changes_between_members_as_percent_of_their_mean_size": 6.1}, "PBEsol against r²SCAN": {"on_each_member's_sign": {"agree": 3, "disagree": 0}, "on_each_pair's_order": {"agree": 3, "disagree": 0}, "mean_difference": -0.00333, "mean_absolute_difference_as_percent_of_the_mean_size": 0.1, "mean_absolute_difference_in_changes_between_members_as_percent_of_their_mean_size": 3.0}}}, {"quantity": "shift from the substrate's own line, of a surface atom that the species has changed, in eV", "methods_and_checks": ["Plane-wave PAW DFT in VASP 6.6.1, as the difference of total energies with and without a core hole, corrected on a surface for the hole's periodic images. Each functional takes the same structure, which r²SCAN+rVV10 in our DFT code relaxed, mostly from a learned potential's proposal. Each element's binding energies are tied to one measured line, so the functionals' agreement on their size shows little, and it's their changes between members that test them. The runs have a frozen core, and on our test molecules r²SCAN's 2p shifts of Al, Si, P and S were on average 6 to 7% larger than all-electron PySCF's, by up to 0.6 eV, and some metals' were off by as large a share or more. A small shift whose initial- and final-state parts nearly cancel can be off by a larger one. A member with unlike atoms of an element gives the sort that its note names. Unless the quantity names an element, that atom can be of another element from one member to the next, as the one that binds comes first. Outside metals each face has its own zero, its vacuum level, so a change of binding energy between faces includes that of their potentials, and spectra wouldn't show it as it stands. Members can differ in their site and coverage, and their own records have the known errors."], "members": [{"member": "bare Si(100), with buckled dimers (p(2×2))", "note": "2p3/2 of surface Si bonded to 3 Si, and to As of the species; its own record has a doubt; its sort is unchecked against measurements", "r²SCAN": -0.05, "HSE06": -0.07, "PBEsol": -0.02}, {"member": "bare Si₀.₅Ge₀.₅(100), with buckled dimers (p(2×2))", "note": "2p3/2 of surface Si bonded to Si and 2 Ge, and to As of the species; its own record has a doubt; its sort is unchecked against measurements", "r²SCAN": -0.12, "HSE06": -0.11, "PBEsol": -0.09}, {"member": "bare Ge(100), with buckled dimers (p(2×2))", "note": "3d5/2 of surface Ge bonded to 3 Ge, and to As of the species; its own record has a doubt; its sort is unchecked against measurements", "r²SCAN": -0.28, "HSE06": -0.27, "PBEsol": -0.24}], "agreement": {"margin": 0.1, "all methods": {"on_each_member's_sign": {"agree": 1, "disagree": 0, "too_close_to_tell": 2}, "on_each_pair's_order": {"agree": 2, "disagree": 0, "too_close_to_tell": 1}}, "HSE06 against r²SCAN": {"on_each_member's_sign": {"agree": 2, "disagree": 0, "too_close_to_tell": 1}, "on_each_pair's_order": {"agree": 2, "disagree": 0, "too_close_to_tell": 1}, "mean_difference": 0.0, "mean_absolute_difference_as_percent_of_the_mean_size": 8.9, "mean_absolute_difference_in_changes_between_members_as_percent_of_their_mean_size": 13.0}, "PBEsol against r²SCAN": {"on_each_member's_sign": {"agree": 1, "disagree": 0, "too_close_to_tell": 2}, "on_each_pair's_order": {"agree": 2, "disagree": 0, "too_close_to_tell": 1}, "mean_difference": 0.0333, "mean_absolute_difference_as_percent_of_the_mean_size": 22.2, "mean_absolute_difference_in_changes_between_members_as_percent_of_their_mean_size": 4.3}}}]}